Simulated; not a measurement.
{"formula": "CsAgBiBr6", "space_group": "C2", "property": "Bader charges", "method": {"name": "r²SCAN+rVV10, with Bader's analysis of the density", "program": "our DFT code", "known_error": "In our tests on over 100 crystals, our DFT code's and VASP's mean charges of an element differed by 0.01 e in the median, and by about 0.3 e at most, in perchlorates, where our DFT code's match a calculation with all the electrons."}, "notes": ["Sites are numbered by element in the order of the structure's list, and are given only where an element's atoms differ by 0.05 e or more.", "A Bader charge is not an oxidation state: in a salt it's usually smaller, and in an alloy it also counts how the atoms share the space.", "Our own script averages the atoms' charges, and gives any maximum of the density on a bond between two like atoms of a non-metal or metalloid to those atoms.", "The values leave out spin–orbit coupling.", "The remaining notes are on the crystal's structure and ground state.", "Without a U, the gap in r²SCAN+rVV10 of a compound with moments on an open d shell can be several times too narrow.", "r²SCAN+rVV10 can choose the wrong magnetic order, or give one to a crystal that really has none."], "structure": {"cell": {"a": 7.554, "b": 12.047, "c": 7.843, "beta": 94.76}, "sites": [["Cs", "2a", 0, 0, 0], ["Ag", "2b", 0, 0.3124, 0.5], ["Bi", "2b", 0, 0.657, 0.5], ["Br", "4c", 0.1185, 0.465, 0.7141], ["Br", "4c", 0.1866, 0.793, 0.7373], ["Br", "4c", 0.1828, 0.1625, 0.682]], "relaxed_in": "r²SCAN+rVV10", "starting_structure": "a calculated one from the Alexandria database"}, "values": {"mean_charges_e": {"Cs": 0.87, "Ag": 0.69, "Bi": 1.53, "Br": -0.52}, "charges_of_unlike_sites_e": {"Br1": -0.48, "Br2": -0.59, "Br3": -0.48}, "mean_basin_volumes_Å3": {"Cs": 40.5, "Ag": 18.4, "Bi": 22.3, "Br": 40.8}}, "ground_state": {"method": "r²SCAN+rVV10", "program": "our DFT code", "energy_above_hull_meV_per_atom": 82, "magnetic_order": "antiferromagnetic"}, "notes_on_the_results": {"notes": ["The basins leave out 8% of the cell, where the density is under 0.001 electrons per bohr³."]}, "run_times": {"this_property": ["Our DFT code, r²SCAN+rVV10 single point with Bader charges (18 atoms, 72 k-points, spin-polarised): 2.1 min on 16 vCPUs (Intel Xeon)."]}}